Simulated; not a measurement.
{"formula": "Na2BeGeTe4", "space_group": "I-4", "property": "spin–orbit splittings at the band edges", "method": {"name": "r²SCAN with spin–orbit coupling", "program": "dft", "known_error": "In our tests on 11 semiconductors with no atom heavier than tellurium, r²SCAN's split-off energies were typically 5% under the measured ones (in Carrier and Wei, arXiv:cond-mat/0403409), while its gaps are usually too narrow, and its spin splittings have had only one test against measurement (Sakano et al., arXiv:1205.3005)."}, "notes": ["The bands, and so the gap, were made self-consistent with spin–orbit coupling, with no atom moved.", "Coordinates of k are in the reciprocal axes of the conventional cell.", "The remaining notes are on the crystal's structure and ground state.", "Without spin–orbit coupling, a narrow gap in r²SCAN+rVV10 of a compound of Sb, Te, Hg or Tl can be too wide as well as too narrow."], "caution": "Some of these results are doubtful; see the notes after them.", "values": {"r²SCAN_gap_without_the_coupling_eV": 1.14, "r²SCAN_gap_with_the_coupling_eV": 1.03, "valence_top_at": "near k = (0.04, 0, 0)", "conduction_bottom_at": "near k = (0.02, 0.02, 1)", "valence_spin_splitting_meV": 28, "valence_spin_splitting_coefficient_α_eV_Å": 0.38, "conduction_spin_splitting_meV": 6, "conduction_spin_splitting_coefficient_α_eV_Å": 0.11}, "structure": {"cell": {"a": 7.127, "c": 9.572}, "sites": [["Na", "2a", 0, 0, 0], ["Na", "2c", 0, 0.5, 0.25], ["Be", "2b", 0, 0, 0.5], ["Ge", "2d", 0, 0.5, 0.75], ["Te", "8g", 0.1827, 0.2466, 0.6106]], "relaxed_in": "r²SCAN+rVV10", "starting_structure": "a calculated one from the Alexandria database"}, "ground_state": {"method": "r²SCAN+rVV10", "program": "dft", "energy_above_hull_meV_per_atom": 45, "magnetic_order": "none"}, "notes_on_the_results": {"notes": ["Without the coupling, the valence edge at Γ has three levels within 666 meV. With it, the second pair of levels there lies 536 meV lower than the first, and the third 1.21 eV lower. The closest fit to one threefold level has a split-off energy of 815 meV. That doesn't count as a value, since levels so far apart may be unrelated, and fit by chance.", "Without the coupling, the conduction edge isn't a threefold level that lies clear of the other bands, so it gets no split-off energy.", "Spins at the valence edge: the band's two branches lie 28 meV apart. The edge lies 0.037 Å⁻¹ from Γ, where time reversal makes them meet, and 5.0 meV higher than the band there. Near Γ they part by 2αk, with a linear coefficient α of 0.38 eV Å across [0 0 1] and next to nothing along it. The spins turn the opposite way to k as k goes round the point, in Dresselhaus's pattern. Their component along any one axis makes up at most 50% of their squared length, with each direction of k weighted by its splitting squared. Rashba's pattern makes up 0% of the spins' squared length, with the same weights.", "Spins at the conduction edge: the band's two branches lie 5.8 meV apart. The edge lies 0.026 Å⁻¹ from the zone-boundary point k = (0, 0, 1), where time reversal makes them meet, and 1.1 meV lower than the band there. Near that point they part by 2αk, with a linear coefficient α of 0.11 eV Å across [0 0 1] and next to nothing along it. The spins turn the opposite way to k as k goes round the point, in Dresselhaus's pattern. Their component along any one axis makes up at most 50% of their squared length, with each direction of k weighted by its splitting squared. Rashba's pattern makes up 0% of the spins' squared length, with the same weights."]}, "run_times": {"this_property": ["r²SCAN single point, 2 runs (8 atoms): 13 s (4×4×4 k-mesh) and 21 s (192 k-points) on 4 vCPUs (Intel Xeon).", "r²SCAN single point with band energies, 2 runs (8 atoms, 4×4×4 k-mesh): 13 s (bands at 6 k-points) and 23 s (bands at 44 k-points) on 4 vCPUs (Intel Xeon).", "r²SCAN+SOC single point with band energies (8 atoms, 4×4×4 k-mesh, with a search for the band edges over many further k-points): 33 s on 16 vCPUs (Intel Xeon).", "Together these used 13 vCPU-minutes."]}}